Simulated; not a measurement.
{"formula": "Mg3BiN", "space_group": "Pm-3m", "property": "Seebeck coefficient against doping and temperature", "of": {"carriers": "holes"}, "method": {"name": "Boltzmann equation at a constant relaxation time, on HSE06's bands with spin–orbit coupling, as our own script fitted them to its levels and r²SCAN's", "program": "The DFT code and BoltzTraP2 26.3.1", "known_error": "In our tests on 16 doped crystals with gaps under 1 eV in r²SCAN, it missed 66 measured coefficients by 20 μV/K in the median, and nine in ten by under 70."}, "notes": ["BoltzTraP2 interpolated the bands from 109 k-points that symmetry leaves distinct, and misses further points near the edges by about 1 meV.", "Each mass is that of one parabolic band with as many holes and the same conductivity or Seebeck coefficient. Those are of the holes alone, and count the undoped crystal's own among them.", "While one sign of carrier conducts, the coefficient depends on how the relaxation time changes with energy, and not on its length. The second set of values has scattering in proportion to the density of states, which in doped crystals missed measurements by more, nearly always falling short, and sometimes had the wrong sign.", "Doping only moves the Fermi level in the static crystal's bands, which is crude at 10²¹ per cm³. Phonon drag and polarons are left out, and whether the crystal can be so doped or so heated isn't calculated.", "The remaining notes are on the crystal's structure and ground state.", "Without spin–orbit coupling, the gap in r²SCAN of a compound of Pb, Bi or Po can be far wider than the real one, as it is in PbTe and Bi₂Te₃.", "With spin–orbit coupling a gap in r²SCAN is usually too narrow, so it needn't be nearer the real one than the gap without."], "caution": "Some of these results are doubtful; see the notes after them.", "values": {"net_doping_per_cm3": [1e+18, 1e+19, 1e+20, 1e+21], "seebeck_coefficient_microvolt_per_K": {"300 K": [381, 193, 62, null], "600 K": [477, 283, 118, null], "900 K": [435, 342, 166, 80]}, "seebeck_coefficient_with_scattering_by_density_of_states_microvolt_per_K": {"300 K": [323, 141, 26, null], "600 K": [414, 221, 61, null], "900 K": [375, 272, 96, -4]}, "conductivity_over_relaxation_time_1e18_per_ohm_m_s": {"300 K": [0.12, 1.2, 9.4, null], "600 K": [0.11, 1.0, 8.7, null], "900 K": [0.1, 0.89, 7.8, 48]}, "undoped_seebeck_coefficient_microvolt_per_K": {"600 K": -66, "900 K": -84}, "undoped_seebeck_coefficient_with_scattering_by_density_of_states_microvolt_per_K": {"600 K": -55, "900 K": -74}, "undoped_conductivity_over_relaxation_time_1e18_per_ohm_m_s": {"600 K": 0.0023, "900 K": 0.055}, "undoped_carriers_of_each_sign_per_cm3": {"600 K": 1e+16, "900 K": 2.7e+17}, "fermi_level_below_the_valence_band_top_eV": {"300 K": [-0.05, 0.02, 0.16, null], "600 K": [-0.16, -0.03, 0.14, null], "900 K": [-0.29, -0.11, 0.1, 0.48]}, "conductivity_mass_in_electron_masses": {"300 K": [0.23, 0.24, 0.3, null], "600 K": [0.27, 0.27, 0.32, null], "900 K": [0.31, 0.32, 0.36, 0.59]}, "seebeck_mass_in_electron_masses": {"300 K": [0.42, 0.42, 0.45, null], "600 K": [0.44, 0.44, 0.47, null], "900 K": [0.47, 0.48, 0.51, 0.93]}, "highest_power_factor_over_relaxation_time_1e10_W_per_m_K2_s": {"300 K": 4.8, "600 K": 13, "900 K": 31}, "doping_at_that_power_factor_per_cm3": {"300 K": 2e+19, "600 K": 1e+21, "900 K": 1e+21}, "seebeck_coefficient_at_that_power_factor_microvolt_per_K": {"300 K": 140, "600 K": 52, "900 K": 80}, "with_a_coefficient_of_at_least_100_microvolt_per_K": {"highest_power_factor_over_relaxation_time_1e10_W_per_m_K2_s": {"600 K": 12, "900 K": 23}, "doping_at_that_power_factor_per_cm3": {"600 K": 7e+19, "900 K": 4e+20}, "seebeck_coefficient_at_that_power_factor_microvolt_per_K": {"600 K": 143, "900 K": 101}}, "gap_of_these_bands_eV": 0.8}, "structure": {"cell": {"a": 4.396}, "sites": [["Mg", "3c", 0, 0.5, 0.5], ["Bi", "1a", 0, 0, 0], ["N", "1b", 0.5, 0.5, 0.5]], "relaxed_in": "r²SCAN", "starting_structure": "a calculated one from the Open Quantum Materials Database"}, "ground_state": {"method": "r²SCAN", "program": "dft", "energy_above_hull_meV_per_atom": 0, "magnetic_order": "none"}, "notes_on_the_results": {"notes": ["The bands are r²SCAN's, corrected by a fit to HSE06's own levels at 46 k-points. Near the edges the fit misses a point that is left out of it by about 1 meV, on average.", "The bands have a gap of 0.80 eV, against a gap of 0.71 eV in r²SCAN with spin–orbit coupling.", "Within 0.3 eV of their top, the valence bands have maxima at Γ (one valley, shared by 2 bands).", "The undoped crystal's own electrons and holes change the coefficient by 10 μV/K or more up to 10¹⁸ per cm³ at 900 K, and the second set's often at heavier doping and lower temperature too. Those values hang on the gap, and on giving electrons and holes the same relaxation time.", "The undoped values hang on the gap, and the coefficient above all on the assumption that electrons and holes have the same relaxation time. At 600 K they hold only for a perfect crystal, since a real one's defects can outnumber so few carriers. At 300 K the gap is too wide for the sums to give them.", "A null Seebeck coefficient at one doping is where the Fermi level would lie over 0.5 eV beyond the gap, which wasn't calculated.", "The highest power factor is sought among the dopings of 10¹⁷ to 10²¹ per cm³ that give the coefficient the carriers' own sign, and leave the Fermi level within 0.5 eV of the gap. At 600 and 900 K it is still rising at one of those limits. At 600 and 900 K its coefficient is under 100 μV/K in size, so the carriers' own conduction of heat would leave a poor thermoelectric."]}, "run_times": {"this_property": ["r²SCAN+SOC single point with band energies, 5 runs (5 atoms, 108 k-points): from 8 s (bands at 28 k-points) to 25 s (bands at 53 k-points) on 4 vCPUs, summing to 59 s.", "Gaussian-process model of a hybrid's correction to the bands, 3 runs: 1 to 2 s each on 4 vCPUs (Intel Xeon), summing to 5 s.", "HSE06+SOC single point with band energies, 2 runs (5 atoms, 5×5×5 k-mesh, light settings): 29 s (bands at 16 k-points) and 34 s (bands at 20 k-points) on 16 vCPUs (AMD EPYC).", "BoltzTraP2, band interpolation and Boltzmann transport (5 atoms, 5 bands, 109 irreducible k-points): 11 s on 4 vCPUs (Intel Xeon).", "BoltzTraP2, band interpolation and search for valleys (5 atoms, 5 bands, 109 irreducible k-points): 11 s on 4 vCPUs (Intel Xeon).", "Together these used 23 vCPU-minutes."]}}